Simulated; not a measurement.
{"formula": "C18H14CuN8O8S2", "space_group": "P-1", "property": "electric field gradients and quadrupole couplings", "method": {"name": "r²SCAN+rVV10", "program": "dft", "known_error": "In our tests on 74 crystals, none a known magnet or with a U, 83 quadrupole couplings lay typically 10% from the measured ones, but small ones can be far off, and in four salts with nearly degenerate d orbitals Fe's Mössbauer splittings were mostly 1.6 to 3 times too large."}, "notes": ["The gradients are for atoms at rest. Vzz is the tensor's principal value of largest size. A coupling is the size of eQVzz/h, for the isotope's tabulated quadrupole moment Q (Stone, IAEA, INDC(NDS)-0833, 2021). A site's number counts its element's sites in the structure's order.", "The gradients are those of the magnetic state, whose order, uneven filling of the orbitals or slight distortion can give a site a gradient or an asymmetry that the structure's symmetry forbids. Where it makes a site's atoms differ, the largest is given. An NQR line leaves out the hyperfine field of that order, which would split it.", "Our tests had no ²H, and no ¹⁴N in a molecule. Where water or a CH₃, NH₃ or NH₄ group turns, a measured coupling is an average, and can be far smaller.", "The remaining notes are on the crystal's structure and ground state.", "r²SCAN binds monovalent Cu in oxides too weakly against divalent Cu and the metal, by about 0.1 eV for each Cu atom in our test against measurement. So it makes Cu₂O unstable against CuO and Cu, though the real one is stable.", "Without a U, the gap in r²SCAN+rVV10 of a compound with moments on an open d shell can be several times too narrow.", "r²SCAN+rVV10 can choose the wrong magnetic order, or give one to a crystal that really has none."], "caution": "Some of these results are doubtful; see the notes after them.", "values": {"sites": {"Cu": {"Vzz_1e21_V_per_m2": -9.26, "asymmetry": 0.39, "Vzz_axis": "at 87° to its shortest bond (to N)", "isotope": "63Cu", "quadrupole_coupling_size_MHz": 49.3, "highest_NQR_line_MHz": 25.3}, "C1": {"Vzz_1e21_V_per_m2": -2.42, "asymmetry": 0.72}, "C2": {"Vzz_1e21_V_per_m2": -2.73, "asymmetry": 0.11}, "C3": {"Vzz_1e21_V_per_m2": 1.54, "asymmetry": 0.7}, "C4": {"Vzz_1e21_V_per_m2": 2.88, "asymmetry": 0.89}, "C5": {"Vzz_1e21_V_per_m2": 3.53, "asymmetry": 0.09}, "C6": {"Vzz_1e21_V_per_m2": 3.65, "asymmetry": 0.61}, "C7": {"Vzz_1e21_V_per_m2": 3.19, "asymmetry": 0.4}, "C8": {"Vzz_1e21_V_per_m2": -2.14, "asymmetry": 0.93}, "C9": {"Vzz_1e21_V_per_m2": 3.23, "asymmetry": 0.48}, "O1": {"Vzz_1e21_V_per_m2": -11.9, "asymmetry": 0.52, "isotope": "17O", "quadrupole_coupling_size_MHz": 7.39, "highest_NQR_line_MHz": 2.12}, "O2": {"Vzz_1e21_V_per_m2": 10.3, "asymmetry": 0.65, "isotope": "17O", "quadrupole_coupling_size_MHz": 6.39, "highest_NQR_line_MHz": 1.79}, "O3": {"Vzz_1e21_V_per_m2": -10.7, "asymmetry": 0.75, "isotope": "17O", "quadrupole_coupling_size_MHz": 6.62, "highest_NQR_line_MHz": 1.82}, "O4": {"Vzz_1e21_V_per_m2": -13.8, "asymmetry": 0.21, "isotope": "17O", "quadrupole_coupling_size_MHz": 8.55, "highest_NQR_line_MHz": 2.54}, "N1": {"Vzz_1e21_V_per_m2": -5.18, "asymmetry": 0.72, "isotope": "14N", "quadrupole_coupling_size_MHz": 2.56, "highest_NQR_line_MHz": 2.38}, "N2": {"Vzz_1e21_V_per_m2": -6.99, "asymmetry": 0.56, "isotope": "14N", "quadrupole_coupling_size_MHz": 3.45, "highest_NQR_line_MHz": 3.07}, "N3": {"Vzz_1e21_V_per_m2": -6.68, "asymmetry": 0.42, "isotope": "14N", "quadrupole_coupling_size_MHz": 3.3, "highest_NQR_line_MHz": 2.82}, "N4": {"Vzz_1e21_V_per_m2": -10.9, "asymmetry": 0.41, "isotope": "14N", "quadrupole_coupling_size_MHz": 5.4, "highest_NQR_line_MHz": 4.61}, "H1": {"Vzz_1e21_V_per_m2": 2.86, "asymmetry": 0.21, "isotope": "2H", "quadrupole_coupling_size_MHz": 0.198, "highest_NQR_line_MHz": 0.159}, "H2": {"Vzz_1e21_V_per_m2": 2.83, "asymmetry": 0.07, "isotope": "2H", "quadrupole_coupling_size_MHz": 0.195, "highest_NQR_line_MHz": 0.15}, "H3": {"Vzz_1e21_V_per_m2": 2.97, "asymmetry": 0.06, "isotope": "2H", "quadrupole_coupling_size_MHz": 0.205, "highest_NQR_line_MHz": 0.157}, "H4": {"Vzz_1e21_V_per_m2": 2.27, "asymmetry": 0.22, "isotope": "2H", "quadrupole_coupling_size_MHz": 0.157, "highest_NQR_line_MHz": 0.126}, "H5": {"Vzz_1e21_V_per_m2": 2.78, "asymmetry": 0.09, "isotope": "2H", "quadrupole_coupling_size_MHz": 0.192, "highest_NQR_line_MHz": 0.148}, "H6": {"Vzz_1e21_V_per_m2": 2.77, "asymmetry": 0.23, "isotope": "2H", "quadrupole_coupling_size_MHz": 0.191, "highest_NQR_line_MHz": 0.154}, "H7": {"Vzz_1e21_V_per_m2": 2.63, "asymmetry": 0.06, "isotope": "2H", "quadrupole_coupling_size_MHz": 0.182, "highest_NQR_line_MHz": 0.139}, "S": {"Vzz_1e21_V_per_m2": 18.4, "asymmetry": 0.71, "isotope": "33S", "quadrupole_coupling_size_MHz": 30.9, "highest_NQR_line_MHz": 16.7}}}, "structure": {"cell": {"a": 6.318, "b": 7.949, "c": 10.889, "alpha": 72.01, "beta": 85.49, "gamma": 83.35}, "sites": [["Cu", "1a", 0, 0, 0], ["C", "2i", 0.0832, 0.4719, 0.6945], ["C", "2i", 0.1067, 0.453, 0.354], ["C", "2i", 0.1079, 0.748, 0.5151], ["C", "2i", 0.1892, 0.3043, 0.0324], ["C", "2i", 0.3344, 0.0159, 0.7286], ["C", "2i", 0.3329, 0.3733, 0.09], ["C", "2i", 0.3488, 0.829, 0.1391], ["C", "2i", 0.3529, 0.0232, 0.1247], ["C", "2i", 0.4959, 0.0949, 0.1813], ["O", "2i", 0.1463, 0.0187, 0.7735], ["O", "2i", 0.1931, 0.7938, 0.0848], ["O", "2i", 0.3987, 0.0866, 0.6137], ["O", "2i", 0.489, 0.7194, 0.1976], ["N", "2i", 0.0918, 0.2968, 0.4537], ["N", "2i", 0.1587, 0.8901, 0.4206], ["N", "2i", 0.2018, 0.1308, 0.0509], ["N", "2i", 0.4854, 0.27, 0.163], ["H", "2i", 0.0509, 0.9434, 0.3495], ["H", "2i", 0.0653, 0.3853, 0.9714], ["H", "2i", 0.1186, 0.3479, 0.7684], ["H", "2i", 0.2181, 0.2212, 0.5082], ["H", "2i", 0.2605, 0.5025, 0.3227], ["H", "2i", 0.3177, 0.9094, 0.4033], ["H", "2i", 0.3228, 0.5148, 0.0777], ["S", "2i", 0.2877, 0.5964, 0.6136]], "relaxed_in": "r²SCAN+rVV10", "starting_structure": "a measured one from the Crystallography Open Database"}, "ground_state": {"method": "r²SCAN+rVV10", "program": "dft", "energy_above_hull_meV_per_atom": 223, "magnetic_order": "ferromagnetic", "kind_of_order_is_decided_in_this_method": false}, "notes_on_the_results": {"notes": ["By Löwdin's projections, Cu's d orbitals hold 9.29 electrons, and dxy + dx²−y² − (dxz + dyz)/2 − dz² is −0.57, with z along the axis of Vzz. These counts move charge from anions to cations, so they compare only between sites with like neighbours, and to about 0.03 electron. A positive imbalance makes Vzz more positive, but uneven p orbitals, which aren't counted, often outweigh it.", "Where the asymmetry is near 1, Vzz's sign and axis say little.", "The remaining notes are on the crystal's structure and ground state.", "The magnetic order is undecided, since the lowest states are too close to rank with confidence."]}, "run_times": {"this_property": ["r²SCAN+rVV10 single point with electric field gradients (51 atoms, 90 k-points, spin-polarised): 53 s on 16 vCPUs (AMD EPYC).", "r²SCAN+rVV10 single point (51 atoms, 90 k-points, spin-polarised): 88 s on 16 vCPUs (AMD EPYC).", "Together these used 38 vCPU-minutes."]}}